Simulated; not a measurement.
{"formula": "Zr3ON", "space_group": "R-3", "property": "plasma frequency and Fermi velocity", "method": {"name": "r²SCAN", "program": "The DFT code and BoltzTraP2 26.3.1", "known_error": "In our tests on 28 metals, its plasma frequencies missed the measured ones by 13% in the median and were mostly too high, most of all in the magnets Fe and FeSn, at 1.7 and 2.6 times the measured."}, "notes": ["BoltzTraP2 interpolated the bands from 2036 irreducible k-points. The sums over the Fermi surface are at 300 K, without spin–orbit coupling. The plasma frequency is Drude's, unscreened. All electrons are taken to have one mean free path λ, which isn't calculated. Correlations that make electrons heavier are left out."], "structure": {"cell": {"a": 5.642, "c": 15.699}, "sites": [["Zr", "18f", 0.0034, 0.3406, 0.4183], ["O", "6c", 0, 0, 0.3386], ["N", "6c", 0, 0, 0.1629]], "relaxed_in": "r²SCAN", "starting_structure": "a calculated one from the Alexandria database"}, "values": {"plasma_frequency_eV": 2.93, "rms_fermi_velocity_1e5_m_per_s": 3.06, "resistivity_times_mean_free_path_1e-16_ohm_m2": 18.7, "lowest_plasma_frequency_eV": 2.6, "highest_plasma_frequency_eV": 3.51, "resistivity_times_mean_free_path_along_best_axis_1e-16_ohm_m2": 13.1, "resistivity_times_mean_free_path_along_worst_axis_1e-16_ohm_m2": 23.7}, "ground_state": {"method": "r²SCAN", "program": "dft", "energy_above_hull_meV_per_atom": 38, "magnetic_order": "none"}, "notes_on_the_results": {"notes": ["The plasma frequency is 2.60 eV in the ab plane and 3.51 along c, with a root mean square of 2.93. On their own k-mesh, these sums have 0.51 states per eV and atom at the Fermi level.", "The resistivity times λ is 23.7 × 10⁻¹⁶ Ω m² in the ab plane and 13.1 along c, with a harmonic mean of 18.7."]}, "run_times": {"this_property": ["r²SCAN single point with band energies, 7 runs (10 atoms, 7×7×7 k-mesh): from 7 s (bands at 90 k-points) to 30 s (bands at 2,036 k-points) on 16 vCPUs (AMD EPYC), summing to 98 s.", "BoltzTraP2, band interpolation and Boltzmann transport, 4 runs (10 atoms, 7 bands): from 2 s (90 irreducible k-points) to 13 s (2,036 irreducible k-points) on 4 vCPUs (AMD EPYC), summing to 21 s.", "Together these used 28 vCPU-minutes."]}}